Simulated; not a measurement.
{"formula": "CrRh2", "space_group": "P6_3/mmc", "property": "plasma frequency and Fermi velocity", "method": {"name": "r²SCAN", "program": "The DFT code and BoltzTraP2 26.3.1", "known_error": "In our tests on 28 metals, its plasma frequencies missed the measured ones by 13% in the median and were mostly too high, most of all in the magnets Fe and FeSn, at 1.7 and 2.6 times the measured."}, "notes": ["BoltzTraP2 interpolated the bands from 564 irreducible k-points. The sums over the Fermi surface are at 300 K, without spin–orbit coupling, averaged over magnetic domains. The plasma frequency is Drude's, unscreened. All electrons are taken to have one mean free path λ, which isn't calculated. Correlations that make electrons heavier are left out.", "These are the figures of the magnetic order that is given, and can change much with that order.", "The remaining notes are on the crystal's structure and ground state.", "r²SCAN puts the magnetic metals Cr, Fe and Co too low in energy beside many of their compounds, so one that has been made can seem unstable, most of all where that element is among its competing phases.", "r²SCAN can give a metal moments that are too large, or that the real one lacks, and can choose the wrong order."], "caution": "The crystal's structure or ground state is in some doubt; see the notes after the results.", "values": {"plasma_frequency_eV": 5.94, "rms_fermi_velocity_1e5_m_per_s": 5.04, "resistivity_times_mean_free_path_1e-16_ohm_m2": 7.56, "lowest_plasma_frequency_eV": 2.27, "highest_plasma_frequency_eV": 7.09, "resistivity_times_mean_free_path_along_best_axis_1e-16_ohm_m2": 5.49, "resistivity_times_mean_free_path_along_worst_axis_1e-16_ohm_m2": 30.5}, "structure": {"cell": {"a": 2.697, "c": 12.861}, "sites": [["Cr", "2b", 0, 0, 0.25], ["Rh", "4f", "1/3", "2/3", 0.0912]], "relaxed_in": "r²SCAN", "starting_structure": "a calculated one from the Alexandria database"}, "ground_state": {"method": "r²SCAN", "program": "dft", "energy_above_hull_meV_per_atom": 66, "magnetic_order": "antiferromagnetic"}, "notes_on_the_results": {"notes": ["The plasma frequency is 7.09 eV in the ab plane and 2.27 along c, with a root mean square of 5.94. On their own k-mesh, these sums have 0.72 states per eV and atom at the Fermi level.", "The resistivity times λ is 5.49 × 10⁻¹⁶ Ω m² in the ab plane and 30.5 along c, with a harmonic mean of 7.56.", "The remaining notes are on the crystal's structure and ground state.", "Another structure of this formula, one from Alexandria in space group Pnma, lies 14 meV per atom below the crystal.", "In its magnetic order, a distortion strains the crystal by up to 0.6% and shifts atoms by up to 0.02 Å, which is averaged out in the structure that is given."]}, "run_times": {"this_property": ["r²SCAN single point with band energies, 6 runs (12 atoms, 576 k-points, spin-polarised): from 18 s (bands at 100 k-points) to 38 s (bands at 320 k-points) on 16 vCPUs (AMD EPYC), summing to 2.9 min.", "BoltzTraP2, band interpolation and Boltzmann transport, 3 runs (12 atoms, 38 bands): from 12 s (240 irreducible k-points) to 17 s (564 irreducible k-points) on 4 vCPUs (AMD EPYC), summing to 44 s.", "Together these used 49 vCPU-minutes."]}}